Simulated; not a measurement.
{"formula": "Pd2ZrTe4", "space_group": "Cmcm", "property": "electric field gradients and quadrupole couplings", "method": {"name": "r²SCAN", "program": "our DFT code", "known_error": "In our tests on 74 crystals, 83 quadrupole couplings of various elements lay typically 10% from the measured ones, and within 25% four times in five, though small ones can be far off."}, "notes": ["The gradients are for atoms at rest. Vzz is the tensor's principal value of largest size. A coupling is the size of eQVzz/h, for the isotope's tabulated quadrupole moment Q (Stone, IAEA, INDC(NDS)-0833, 2021). A site's number counts its element's sites in the structure's order.", "Spin–orbit coupling is left out, which can move the gradients at and beside Te. In our tests it moved some heavy elements' by next to nothing, and Bi's in Bi₂Se₃ by over half.", "The gradient at Pd is what is left of large parts that cancel. In our repeats of gradients over 0.3 × 10²¹ V/m² that passed our other checks, our DFT code's and VASP's sizes differed by over a quarter at 3 of 36 sites of Pd and 12 of 55 of Pt."], "caution": "Some of these results are doubtful; see the notes after them.", "values": {"sites": {"Pd": {"Vzz_1e21_V_per_m2": -3.73, "asymmetry": 0.37, "Vzz_axis": "towards a neighbouring Te", "isotope": "105Pd", "quadrupole_coupling_size_MHz": 59.6, "highest_NQR_line_MHz": 17.4}, "Zr": {"Vzz_1e21_V_per_m2": -6.07, "asymmetry": 0.46, "isotope": "91Zr", "quadrupole_coupling_size_MHz": 25.8, "highest_NQR_line_MHz": 7.46}, "Te1": {"Vzz_1e21_V_per_m2": -41.6, "asymmetry": 0.07}, "Te2": {"Vzz_1e21_V_per_m2": 16.5, "asymmetry": 0.46}, "Te3": {"Vzz_1e21_V_per_m2": 9.38, "asymmetry": 0.6}}}, "structure": {"cell": {"a": 3.915, "b": 13.515, "c": 13.094}, "sites": [["Pd", "8f", 0, 0.3669, 0.072], ["Zr", "4c", 0, 0.1203, 0.25], ["Te", "4a", 0, 0, 0], ["Te", "4c", 0, 0.4601, 0.25], ["Te", "8f", 0, 0.2844, 0.6131]], "relaxed_in": "r²SCAN", "starting_structure": "a calculated one from the Alexandria database"}, "ground_state": {"method": "r²SCAN", "program": "our DFT code", "energy_above_hull_meV_per_atom": 109, "magnetic_order": "none"}, "notes_on_the_results": {"notes": ["By Löwdin's projections, Pd's d orbitals hold 9.29 electrons, and dxy + dx²−y² − (dxz + dyz)/2 − dz² is +0.10, with z along the axis of Vzz. These counts move charge from anions to cations, so they compare only between sites with like neighbours, and to about 0.03 electron. A positive imbalance makes Vzz more positive, but uneven p orbitals, which aren't counted, often outweigh it.", "At Zr, Te1, Te2 and Te3, a coarser mesh of k-points may change the gradient by up to a quarter, or by 0.04 × 10²¹ V/m² where it is small."]}, "run_times": {"this_property": ["Our DFT code, r²SCAN single point with electric field gradients, 2 runs (14 atoms): 15 s (324 k-points) and 39 s (640 k-points) on 16 vCPUs (Intel Xeon).", "Our DFT code, r²SCAN single point (14 atoms, 324 k-points): 46 s on 16 vCPUs (Intel Xeon).", "Together these used 27 vCPU-minutes."]}}